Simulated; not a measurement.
{"series": "Reduction of M(IV) with only water's ligands, at a net charge of +4, to M(III), with no proton", "what_changes": "the element M", "about": "These values are gathered from the members' own records, and the series may have further members that aren't given here. A pair of members is compared in the methods that have both. The methods disagree on it if two put it in opposite orders, each by more than any stated margin, and it's otherwise too close to tell if one is within that margin. Signs are counted likewise. A percentage is null where the mean size is within the margin. Agreement between methods doesn't show that they're right.", "quantities": [{"quantity": "standard potential against the hydrogen electrode, in V, with 12 outer waters", "methods_and_checks": ["Single points in def2-TZVPD and SMD water, with any CCSD(T) in a local approximation (DLPNO) and near its basis limit, on B3LYP-D4's structures and vibrations of the lowest forms that a learned potential proposed, at 25 °C. Any CCSD(T) has ωB97M-V's outer waters. All methods share their arrangements, which scatter by about 6 kJ/mol a solute, so small differences between members may be chance. Against 76 potentials that were measured, or follow from measured constants, ωB97M-V's values with 12 outer waters were 0.20 V off on average (34% of their mean size), with a mean error of +0.12. The other methods' average misses were: PBE0-D3(BJ) 0.19, r²SCAN-D4 0.31, CCSD(T) 0.08 (on 12). Between like-charged cases that differ only in the ion or the ligand, the 104 changes were off by 35% of their measured mean size, and 96% of the 83 of 0.2 V or more had the right sign. Within one oxidation state, the 46 changes were off by 14% of their measured mean size, and 100% of the 35 of 0.2 V or more had the right sign. The check of ωB97M-V, whose marks were 0.3 V, 50% and 85%, was passed."], "members": [{"member": "Ti", "note": "[Ti(H₂O)₇]⁴⁺ + e⁻ ⇌ [Ti(H₂O)₆]³⁺ + H₂O.", "ωB97M-V": 1.34, "PBE0-D3(BJ)": 1.33, "r²SCAN-D4": 0.58}, {"member": "Ce", "note": "[Ce(H₂O)₉]⁴⁺ + e⁻ ⇌ [Ce(H₂O)₈]³⁺ + H₂O.", "ωB97M-V": 2.06, "PBE0-D3(BJ)": 2.32, "r²SCAN-D4": 1.16}], "agreement": {"margin": 0.05, "all methods": {"on_each_member's_sign": {"agree": 2, "disagree": 0}, "on_each_pair's_order": {"agree": 1, "disagree": 0}}, "PBE0-D3(BJ) against ωB97M-V": {"on_each_member's_sign": {"agree": 2, "disagree": 0}, "on_each_pair's_order": {"agree": 1, "disagree": 0}, "mean_difference": 0.125, "mean_absolute_difference_as_percent_of_the_mean_size": 7.9, "mean_absolute_difference_in_changes_between_members_as_percent_of_their_mean_size": 37.5}, "r²SCAN-D4 against ωB97M-V": {"on_each_member's_sign": {"agree": 2, "disagree": 0}, "on_each_pair's_order": {"agree": 1, "disagree": 0}, "mean_difference": -0.83, "mean_absolute_difference_as_percent_of_the_mean_size": 48.8, "mean_absolute_difference_in_changes_between_members_as_percent_of_their_mean_size": 19.4}}}, {"quantity": "standard potential against the hydrogen electrode, in V, with no outer waters", "methods_and_checks": ["Single points in def2-TZVPD and SMD water, with any CCSD(T) in a local approximation (DLPNO) and near its basis limit, on B3LYP-D4's structures and vibrations of the lowest forms that a learned potential proposed, at 25 °C. Each species' form was chosen by ωB97M-V, allowing for outer waters, and so needn't be its lowest without them, or in another method. Against 76 potentials that were measured, or follow from measured constants, ωB97M-V's values with no outer waters were 0.47 V off on average (83% of their mean size), with a mean error of +0.43. The other methods' average misses were: PBE0-D3(BJ) 0.36, r²SCAN-D4 0.27, LC-ωPBE-D3(BJ) 0.44, CCSD(T) 0.29 (on 12). Between like-charged cases that differ only in the ion or the ligand, the 104 changes were off by 29% of their measured mean size, and 99% of the 83 of 0.2 V or more had the right sign. Within one oxidation state, the 46 changes were off by 18% of their measured mean size, and 100% of the 35 of 0.2 V or more had the right sign. The check of ωB97M-V, whose marks were 0.3 V, 50% and 85%, was missed."], "members": [{"member": "Ti", "note": "[Ti(H₂O)₇]⁴⁺ + e⁻ ⇌ [Ti(H₂O)₆]³⁺ + H₂O.", "ωB97M-V": 2.55, "PBE0-D3(BJ)": 2.29, "r²SCAN-D4": 1.68, "LC-ωPBE-D3(BJ)": 2.57}, {"member": "Ce", "note": "[Ce(H₂O)₉]⁴⁺ + e⁻ ⇌ [Ce(H₂O)₈]³⁺ + H₂O.", "ωB97M-V": 2.92, "PBE0-D3(BJ)": 2.85, "r²SCAN-D4": 1.81, "LC-ωPBE-D3(BJ)": 3.33}], "agreement": {"margin": 0.05, "all methods": {"on_each_member's_sign": {"agree": 2, "disagree": 0}, "on_each_pair's_order": {"agree": 1, "disagree": 0}}, "PBE0-D3(BJ) against ωB97M-V": {"on_each_member's_sign": {"agree": 2, "disagree": 0}, "on_each_pair's_order": {"agree": 1, "disagree": 0}, "mean_difference": -0.165, "mean_absolute_difference_as_percent_of_the_mean_size": 6.0, "mean_absolute_difference_in_changes_between_members_as_percent_of_their_mean_size": 51.4}, "r²SCAN-D4 against ωB97M-V": {"on_each_member's_sign": {"agree": 2, "disagree": 0}, "on_each_pair's_order": {"agree": 1, "disagree": 0}, "mean_difference": -0.99, "mean_absolute_difference_as_percent_of_the_mean_size": 36.2, "mean_absolute_difference_in_changes_between_members_as_percent_of_their_mean_size": 64.9}, "LC-ωPBE-D3(BJ) against ωB97M-V": {"on_each_member's_sign": {"agree": 2, "disagree": 0}, "on_each_pair's_order": {"agree": 1, "disagree": 0}, "mean_difference": 0.215, "mean_absolute_difference_as_percent_of_the_mean_size": 7.9, "mean_absolute_difference_in_changes_between_members_as_percent_of_their_mean_size": 105.4}}}]}